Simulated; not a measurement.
{"material": "amorphous SiO₂/largely crystalline HfO₂ with an oxide layer of 50% Mo and 50% Zr", "family": "dipole layers between amorphous silica and largely crystalline hafnia", "design": {"dopant": "Zr", "codopant": "Mo", "share": 50}, "added_cations_1e14_per_cm2": {"Mo": 3.63, "Zr": 3.63}, "method": "Learned potentials made this structure. NEP89 quenched the two films, and PET-MAD relaxed them, and then, with every mass set to 25 u, melted the middle of the stack at 5000 K, held it at 3200 K for 4.5 ps, cooled it to 1400 K in 9 ps and then to 100 K, and relaxed it. r²SCAN at 500 eV (PAW, Γ point, dipole correction) then relaxed it for up to 12 steps, towards 0.12 eV/Å. Atoms tagged 0 stayed where the potentials put them, and those tagged 2 moved as one body. The undoped stacks' and crystalline oxides' values were calculated beforehand in the DFT code, with the same PAW files. A threshold shift is the vacuum step of a blank, which is the same stack with a layer of HfO₂, less this stack's.", "check_against_measurements": "This method missed its check: for six elements, differences between mean shifts were 0.32 V off, where 0.25 was allowed and predicting no change gives 0.44. That supports a large change's direction, and not its size. The other quantities are unchecked. No measured shift was compared for Mo. No measured shift was compared for Zr.", "limits": "There is no silicon channel, gate metal or fixed charge, and the layer was put at the interface by hand. The potentials have no explicit long-range electrostatics. PET-MAD's energies favour large dipoles more than r²SCAN's do, so it probably exaggerates differences between layers. The slab's free faces can set its gap. The melt's height is fixed by an assumed volume for each oxide, which the added thickness mostly repeats.", "note": "This is one small glass. Its step scatters from glass to glass by 0.6 to 1.2 V, depending on the layer, so only the mean of many is a prediction. A state's shares are as the DFT code divides it among the atoms, and another division would give other shares.", "zero_of_the_shifts": "The blank only adds HfO₂ to HfO₂, which should shift nothing, yet its vacuum step lies 0.26 ± 0.05 V from that of the stack with no layer, for an unknown cause. So the zero of these shifts is unsure by about that much, and those from the blank were mostly more negative than the measured ones. This layer's mean shift is negative from the blank and positive from the stack with no layer, so the calculation doesn't show which way it moves a threshold.", "threshold_shift_of_all_cells_V": {"mean": -0.153, "standard_error": 0.071, "cells": 123, "mean_from_the_stack_with_no_layer": 0.115}, "r2SCAN": {"vacuum_step_hafnia_less_silica_eV": -0.142, "slab_gap_eV": 1.994, "highest_filled_state_shares": {"O": 0.95, "Si": 0.0, "Hf": 0.05, "Zr": 0.0, "Mo": 0.0}, "lowest_empty_state_shares": {"O": 0.36, "Si": 0.0, "Hf": 0.02, "Zr": 0.04, "Mo": 0.58}, "threshold_shift_V": -1.275, "largest_force_left_eV_per_angstrom": 0.087, "dopants": {"Mo": {"effective_coordination_number": 4.01, "oxygen_bond_angstrom": 1.783, "share_of_its_oxygens_on_Si": 0.17, "share_of_its_oxygens_on_Hf": 0.61}, "Zr": {"effective_coordination_number": 4.75, "oxygen_bond_angstrom": 2.042, "share_of_its_oxygens_on_Si": 0.33, "share_of_its_oxygens_on_Hf": 0.48}}, "Si_O_Si_bridges": 41, "oxygens_on_one_Si": 14, "O_O_bonds": 0}, "structure_from_the_learned_potentials": {"cell_angstrom": [10.5, 10.5, 30.0], "elements": "O O O O O O Si O O O O O Si Si O O Si O O Si O O Si Si O O O Si O Si Si O O O O O Si O O O Si O O Si Si Si O Si Si Si Si Si O O Si Si O O O O O Si O O Si O O O O O O O Hf O Hf Hf O Hf Hf Hf O Hf O O O O O O O Hf Hf O Hf Hf O O O O Hf O O O Hf O O O O Hf O O O O O Hf O O O Hf Hf Hf O Hf O O O Hf Hf O O O O O O O O O O Hf Hf O O O Hf O Zr O O O O O Zr O O O O O O O O O Zr O O O Mo O Mo Mo O Zr Mo O", "tags": "1101110100001111010000111111010101100110101000101111100111111001100000012111212122221221212121112122112121121112211121111222212211221222212111221111111111111111111111111111", "positions_angstrom": [[10.094, 2.893, 11.449], [1.473, 8.594, 11.705], [5.738, 10.232, 6.278], [5.335, 10.265, 10.41], [3.369, 5.847, 13.333], [4.446, 2.167, 10.089], [6.43, 6.566, 7.506], [1.479, 5.947, 11.544], [1.25, 0.537, 7.391], [0.655, 1.933, 5.271], [3.642, 8.702, 6.716], [6.142, 5.999, 9.028], [7.371, 4.354, 13.082], [4.636, 5.976, 9.609], [10.09, 1.221, 9.025], [6.271, 0.44, 15.182], [0.728, 7.141, 7.907], [2.051, 2.41, 9.474], [9.621, 7.134, 5.361], [8.644, 1.46, 8.246], [10.139, 5.967, 7.665], [3.02, 0.403, 5.598], [3.283, 3.307, 10.059], [10.388, 1.548, 12.416], [6.664, 8.046, 10.974], [3.637, 9.532, 12.495], [9.76, 7.36, 11.731], [2.249, 4.912, 12.503], [0.461, 9.756, 5.166], [4.899, 5.994, 12.771], [0.999, 1.764, 8.428], [3.773, 4.632, 9.218], [2.16, 6.698, 7.255], [0.837, 7.377, 9.494], [6.679, 9.941, 12.897], [4.944, 6.432, 6.792], [1.363, 0.512, 5.775], [7.973, 2.279, 9.538], [9.58, 10.302, 14.394], [7.773, 0.113, 8.02], [4.141, 0.619, 9.719], [8.379, 9.39, 5.849], [5.815, 4.815, 13.336], [7.14, 9.61, 6.906], [4.124, 10.233, 6.656], [3.674, 7.267, 7.427], [8.101, 4.026, 14.495], [10.28, 2.947, 6.256], [0.725, 7.3, 11.095], [9.01, 6.768, 13.054], [2.254, 9.988, 11.708], [8.536, 2.334, 11.088], [2.988, 3.813, 11.558], [0.056, 8.493, 7.312], [9.87, 8.713, 5.859], [4.646, 2.863, 17.436], [1.238, 0.648, 12.27], [1.411, 4.115, 13.56], [4.129, 1.762, 16.359], [8.143, 7.888, 13.813], [8.952, 0.904, 11.862], [9.252, 5.818, 6.308], [8.962, 2.128, 6.794], [4.768, 6.008, 11.184], [4.85, 0.376, 15.93], [9.746, 4.379, 5.665], [3.961, 7.389, 9.022], [6.796, 8.162, 7.57], [7.65, 5.815, 6.714], [4.055, 0.388, 8.149], [0.745, 3.134, 7.571], [2.746, 10.496, 10.264], [5.139, 6.69, 23.304], [8.287, 5.567, 17.372], [5.062, 0.11, 19.38], [5.518, 7.962, 17.476], [5.138, 2.806, 24.778], [7.024, 8.65, 20.868], [3.388, 4.102, 24.408], [1.331, 0.406, 18.748], [1.639, 2.806, 24.78], [6.89, 9.353, 24.405], [10.389, 0.323, 23.019], [6.888, 2.852, 22.823], [8.641, 2.178, 21.035], [5.141, 8.058, 24.775], [5.138, 10.498, 24.83], [10.044, 10.147, 19.069], [3.386, 2.851, 22.823], [10.343, 4.181, 14.731], [3.388, 9.352, 24.405], [8.73, 9.51, 21.209], [6.886, 4.102, 24.407], [0.005, 2.942, 20.652], [1.521, 7.15, 21.245], [4.266, 8.523, 18.965], [3.388, 0.324, 23.016], [5.399, 5.968, 18.169], [8.636, 6.688, 23.305], [10.392, 8.102, 22.819], [1.44, 6.429, 17.742], [0.658, 2.334, 18.771], [10.389, 9.35, 24.406], [1.502, 1.577, 21.207], [3.39, 5.575, 23.018], [7.193, 7.671, 19.021], [5.089, 9.458, 21.063], [1.638, 6.688, 23.303], [8.044, 5.639, 12.386], [1.912, 3.974, 20.4], [8.629, 6.93, 21.189], [8.639, 8.057, 24.776], [8.638, 10.499, 24.834], [6.859, 2.854, 20.287], [3.366, 3.628, 18.111], [7.852, 2.994, 18.551], [10.389, 2.85, 22.825], [8.528, 9.14, 18.163], [10.402, 8.503, 20.744], [3.266, 2.546, 20.655], [7.23, 8.57, 16.56], [5.14, 1.439, 23.305], [3.39, 8.101, 22.821], [1.638, 5.248, 24.83], [5.138, 5.248, 24.832], [8.603, 5.938, 19.343], [1.638, 1.438, 23.307], [8.64, 2.807, 24.78], [6.986, 4.905, 20.123], [5.224, 1.586, 21.092], [8.635, 5.248, 24.834], [6.887, 5.574, 23.018], [9.798, 7.637, 18.999], [6.892, 8.103, 22.82], [1.638, 8.056, 24.774], [6.891, 0.326, 23.017], [1.639, 10.497, 24.833], [3.229, 8.159, 20.702], [10.387, 4.102, 24.409], [1.698, 7.744, 15.128], [5.342, 6.909, 21.14], [3.325, 6.167, 19.765], [8.64, 1.439, 23.308], [10.386, 5.574, 23.02], [1.449, 4.352, 18.29], [3.754, 10.045, 15.07], [0.834, 4.28, 16.415], [3.2, 0.996, 19.298], [1.877, 9.184, 17.568], [7.04, 10.15, 19.257], [3.532, 8.253, 14.394], [1.743, 9.463, 20.281], [4.776, 4.002, 20.566], [8.639, 0.252, 16.681], [9.863, 8.373, 16.545], [5.08, 10.056, 17.32], [4.536, 7.487, 15.852], [0.917, 0.759, 16.539], [9.37, 2.718, 16.169], [5.462, 2.122, 18.666], [7.659, 3.838, 16.808], [5.689, 3.796, 16.648], [10.333, 2.106, 13.977], [7.44, 3.145, 11.982], [5.662, 9.091, 11.811], [10.008, 6.033, 14.095], [1.03, 7.866, 16.792], [9.926, 1.051, 15.701], [10.137, 4.666, 19.56], [7.738, 9.522, 14.84], [5.004, 5.639, 19.861], [5.193, 7.574, 13.154]]}, "structure_after_r2SCAN": {"cell_angstrom": [10.5, 10.5, 30.0], "elements": "O O O O O O Si O O O O O Si Si O O Si O O Si O O Si Si O O O Si O Si Si O O O O O Si O O O Si O O Si Si Si O Si Si Si Si Si O O Si Si O O O O O Si O O Si O O O O O O O Hf O Hf Hf O Hf Hf Hf O Hf O O O O O O O Hf Hf O Hf Hf O O O O Hf O O O Hf O O O O Hf O O O O O Hf O O O Hf Hf Hf O Hf O O O Hf Hf O O O O O O O O O O Hf Hf O O O Hf O Zr O O O O O Zr O O O O O O O O O Zr O O O Mo O Mo Mo O Zr Mo O", "tags": "1101110100001111010000111111010101100110101000101111100111111001100000012111212122221221212121112122112121121112211121111222212211221222212111221111111111111111111111111111", "positions_angstrom": [[10.022, 2.863, 11.468], [1.43, 8.533, 11.708], [5.738, 10.232, 6.278], [5.267, 10.17, 10.402], [3.268, 5.815, 13.316], [4.409, 2.108, 10.135], [6.43, 6.566, 7.506], [1.38, 5.885, 11.542], [1.25, 0.537, 7.391], [0.655, 1.933, 5.271], [3.642, 8.702, 6.716], [6.142, 5.999, 9.028], [7.261, 4.32, 13.038], [4.634, 5.968, 9.614], [10.089, 1.219, 9.014], [5.994, 0.252, 15.162], [0.728, 7.141, 7.907], [2.044, 2.41, 9.468], [9.621, 7.134, 5.361], [8.644, 1.46, 8.246], [10.139, 5.967, 7.665], [3.02, 0.403, 5.598], [3.28, 3.28, 10.083], [10.294, 1.487, 12.411], [6.627, 7.981, 11.039], [3.574, 9.504, 12.475], [9.689, 7.334, 11.743], [2.155, 4.857, 12.511], [0.461, 9.756, 5.166], [4.802, 5.981, 12.778], [0.999, 1.764, 8.428], [3.803, 4.596, 9.238], [2.16, 6.698, 7.255], [0.802, 7.352, 9.5], [6.613, 9.948, 12.878], [4.944, 6.432, 6.792], [1.363, 0.512, 5.775], [7.961, 2.295, 9.506], [9.34, 10.263, 14.36], [7.773, 0.113, 8.02], [4.096, 0.563, 9.736], [8.379, 9.39, 5.849], [5.706, 4.776, 13.299], [7.14, 9.61, 6.906], [4.124, 10.233, 6.656], [3.674, 7.267, 7.427], [7.971, 3.975, 14.447], [10.28, 2.947, 6.256], [0.653, 7.255, 11.102], [8.904, 6.723, 13.045], [2.189, 9.944, 11.7], [8.475, 2.318, 11.076], [2.944, 3.791, 11.567], [0.056, 8.493, 7.312], [9.87, 8.713, 5.859], [4.403, 2.787, 17.399], [1.141, 0.582, 12.245], [1.313, 4.063, 13.567], [3.906, 1.688, 16.309], [8.011, 7.817, 13.81], [8.87, 0.865, 11.803], [9.252, 5.818, 6.308], [8.962, 2.128, 6.794], [4.708, 6.041, 11.187], [4.57, 0.268, 15.92], [9.746, 4.379, 5.665], [3.961, 7.389, 9.022], [6.796, 8.162, 7.57], [7.65, 5.815, 6.714], [4.055, 0.388, 8.149], [0.745, 3.134, 7.571], [2.676, 10.46, 10.248], [4.838, 6.602, 23.308], [8.04, 5.481, 17.373], [4.771, 0.021, 19.381], [5.278, 7.878, 17.501], [4.838, 2.718, 24.782], [6.721, 8.536, 20.868], [3.088, 4.013, 24.412], [1.076, 0.32, 18.739], [1.338, 2.718, 24.784], [6.59, 9.265, 24.409], [10.088, 0.235, 23.023], [6.588, 2.764, 22.827], [8.345, 2.089, 21.024], [4.841, 7.97, 24.78], [4.838, 10.41, 24.834], [9.802, 10.068, 19.069], [3.086, 2.763, 22.827], [10.202, 4.094, 14.7], [3.088, 9.264, 24.409], [8.434, 9.394, 21.136], [6.586, 4.014, 24.412], [-0.293, 2.845, 20.647], [1.228, 7.056, 21.242], [4.001, 8.424, 18.967], [3.088, 0.236, 23.02], [5.121, 5.875, 18.155], [8.336, 6.6, 23.31], [10.092, 8.014, 22.823], [1.141, 6.319, 17.73], [0.389, 2.247, 18.767], [10.089, 9.262, 24.411], [1.199, 1.481, 21.197], [3.09, 5.486, 23.023], [6.934, 7.564, 19.023], [4.784, 9.369, 21.07], [1.338, 6.6, 23.307], [7.947, 5.601, 12.346], [1.65, 3.867, 20.387], [8.333, 6.821, 21.193], [8.339, 7.969, 24.781], [8.338, 10.411, 24.839], [6.575, 2.763, 20.242], [3.119, 3.572, 18.038], [7.599, 2.888, 18.51], [10.089, 2.762, 22.83], [8.277, 9.068, 18.203], [10.146, 8.41, 20.745], [2.984, 2.439, 20.692], [6.99, 8.48, 16.587], [4.84, 1.351, 23.309], [3.09, 8.013, 22.825], [1.338, 5.16, 24.835], [4.838, 5.16, 24.836], [8.332, 5.849, 19.349], [1.338, 1.35, 23.311], [8.34, 2.719, 24.784], [6.712, 4.803, 20.11], [4.944, 1.491, 21.072], [8.335, 5.16, 24.838], [6.587, 5.486, 23.022], [9.532, 7.548, 19.0], [6.592, 8.014, 22.824], [1.338, 7.968, 24.778], [6.591, 0.238, 23.022], [1.339, 10.409, 24.837], [2.959, 8.051, 20.699], [10.087, 4.014, 24.414], [1.497, 7.651, 15.136], [5.055, 6.807, 21.136], [3.043, 6.071, 19.765], [8.34, 1.351, 23.313], [10.086, 5.486, 23.024], [1.191, 4.245, 18.302], [3.438, 9.971, 15.065], [0.603, 4.193, 16.404], [2.925, 0.936, 19.284], [1.615, 9.06, 17.597], [6.729, 10.03, 19.233], [3.322, 8.179, 14.387], [1.489, 9.369, 20.276], [4.495, 3.888, 20.522], [8.416, 0.148, 16.67], [9.61, 8.283, 16.529], [4.78, 9.955, 17.311], [4.335, 7.433, 15.827], [0.713, 0.668, 16.543], [9.152, 2.61, 16.134], [5.196, 2.026, 18.634], [7.443, 3.755, 16.781], [5.476, 3.703, 16.62], [10.238, 2.019, 13.973], [7.349, 3.112, 11.939], [5.607, 9.038, 11.843], [9.885, 5.962, 14.081], [0.773, 7.764, 16.783], [9.719, 0.955, 15.704], [9.864, 4.562, 19.562], [7.542, 9.423, 14.885], [4.716, 5.538, 19.847], [5.082, 7.554, 13.187]]}, "run_times": ["melt and quench of 2 cells with the learned potential PET-MAD, 64 runs (172 atoms): 2,144 to 6,633 s each on 4 vCPUs (AMD EPYC, Intel Xeon).", "r²SCAN relaxation, 127 runs (172 atoms): 118 to 975 s each on 16 vCPUs (AMD EPYC, Intel Xeon).", "HSE06 single point, 4 runs (172 atoms): 532 to 841 s each on 16 vCPUs (AMD EPYC)."]}